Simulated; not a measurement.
{"formula": "Li4CrAsO6", "space_group": "C2", "property": "orbital make-up of the electronic states", "method": {"name": "r²SCAN+U (U = 1 eV on Cr), with Löwdin's projections of the states", "program": "our DFT code", "known_error": "In our tests on eleven compounds of Cr to Ni, VASP's U, which acts on other orbitals than our DFT code's, gave the d states 1 to 9 points more of the valence edge, in one made the lowest empty state another band's, and moved the d states' centre up by up to 0.4 eV and the anion's p down by up to 0.6 in the five where those were compared, while another choice of orbitals often changes a share by 10 to 60% of itself."}, "notes": ["Our DFT code projects the states on free atoms' orbitals, made orthogonal by Löwdin's method, and our own script averages over energy, so counts and shares are approximate.", "A shell's centre is the mean energy of the middle 80% of its filled states, over all its element's atoms, and its marks are the means around their 10% and 90% points. Its count includes its share of the bonds, so a formally empty shell has one too.", "What a shell has below the lowest energy that is counted, as in the 2s bands of N, O and F, is left out, so its count can be short.", "Energies are from the valence-band top, and states are counted down to −12 eV, or −17 for As 4s. A shell may have gaps between its marks, so its centre is a mean and needn't be a level. Weight in a distant band can pull a mark far out, and the centre too.", "The U lowers the filled states of the shell that it acts on and raises the empty ones, so these figures depend on its size.", "The shares of the highest filled and the lowest empty state are means over any states that are degenerate with them. Those within 0.3 eV can differ, since a flatter band nearby can outweigh that state.", "The rest of the states lies in shells that aren't named, such as most elements' outer s, or in no orbital, as between the atoms. Most metals' empty p shells aren't projected on, so their neighbours' counts and shares take in part of that weight.", "The remaining notes are on the crystal's structure and ground state.", "In our tests on oxides, the gap in r²SCAN with a U missed measured ones by 0.5 eV on average, and was about as often too wide as too narrow.", "r²SCAN+U can choose the wrong magnetic order, or give one to a crystal that really has none."], "values": {"filled_shells": {"Cr 3d": {"electrons_per_atom": 4.1, "centre_eV": -1.95, "lower_mark_eV": -5.4, "upper_mark_eV": -0.1}, "As 4s": {"electrons_per_atom": 0.7, "centre_eV": -9.67, "lower_mark_eV": -9.9, "upper_mark_eV": -7.4}, "As 4p": {"electrons_per_atom": 1.2, "centre_eV": -6.08, "lower_mark_eV": -6.5, "upper_mark_eV": -4.3}, "O 2p": {"electrons_per_atom": 5.1, "centre_eV": -3.24, "lower_mark_eV": -6.2, "upper_mark_eV": -1.5}}, "shares_within_0.3_eV_of_the_valence_band_top_percent": {"Cr 3d": 60, "O 2p": 36, "As 4p": 1, "As 4s": 1, "the rest": 3}, "shares_within_0.3_eV_of_the_conduction_band_bottom_percent": {"Cr 3d": 40, "O 2p": 23, "As 4s": 20, "the rest": 17}, "shares_of_the_highest_filled_state_percent": {"Cr 3d": 57, "O 2p": 39, "As 4p": 1, "the rest": 2}, "shares_of_the_lowest_empty_state_percent": {"Cr 3d": 28, "O 2p": 23, "As 4s": 20, "the rest": 29}}, "structure": {"cell": {"a": 4.981, "b": 8.62, "c": 5.02, "beta": 109.59}, "sites": [["Li", "2a", 0, 0, 0], ["Li", "2a", 0, 0.3242, 0], ["Li", "2a", 0, 0.6531, 0], ["Li", "2b", 0, 0.1606, 0.5], ["Cr", "2b", 0, 0.8272, 0.5], ["As", "2b", 0, 0.4931, 0.5], ["O", "4c", 0.2168, 0.6502, 0.7254], ["O", "4c", 0.2311, 0.4868, 0.2803], ["O", "4c", 0.2388, 0.3447, 0.7242]], "relaxed_in": "r²SCAN+U (U = 1 eV on Cr)", "starting_structure": "a calculated one from the Open Quantum Materials Database"}, "ground_state": {"method": "r²SCAN+U", "program": "our DFT code", "energy_above_hull_meV_per_atom": 59, "magnetic_order": "antiferromagnetic"}, "run_times": {"this_property": ["Our DFT code, r²SCAN+U single point with density of states (24 atoms, 80 k-points, 891-point k-mesh for the density of states, spin-polarised): 86 s on 16 vCPUs (Intel Xeon)."]}}